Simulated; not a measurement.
{"formula": "V4CAs2N", "space_group": "P-3m1", "property": "magnetic ground state among collinear orders", "method": {"name": "r²SCAN", "program": "dft", "known_error": "On metals of V to Ni other than oxides and halides in our tests, it told rightly whether a magnet has a net moment or is an antiferromagnet in 82 of 96, made strong magnets' net moments 14% too large on average, and gave moments to 13 of 22 that have no magnetic order. Its competing phases and elements may have used any of our builds. Put on one zero, their energies agreed within 0.13 meV per atom in nine of ten, but about one magnetic run in fifty ended in another state."}, "notes": ["The moments are spins alone, and a site's is that within a sphere whose radius is about 0.4 of its atom's shortest bond.", "A label such as V1 counts that element's sites, in the structure's order.", "Plain r²SCAN's moments in the antiferromagnetic metals that we tested were about right where the measured ones are large, but 1 to 2 μB too high where those are about 2 μB or less. Plain r²SCAN also gives moments, small or large, to many metals that have no magnetic order."], "caution": "Some of these results are doubtful; see the notes after them.", "structure": {"cell": {"a": 3.097, "c": 11.405}, "sites": [["V", "2d", "1/3", "2/3", 0.0908], ["V", "2d", "1/3", "2/3", 0.4122], ["C", "1a", 0, 0, 0], ["As", "2d", "1/3", "2/3", 0.7503], ["N", "1b", 0, 0, 0.5]], "relaxed_in": "r²SCAN", "starting_structure": "a calculated one from the Open Quantum Materials Database"}, "values": {"magnetic_order": "antiferromagnetic", "kind_of_order_is_decided_in_this_method": true, "net_moment_μB_per_formula_unit": 0.0, "site_moments_μB": {"V1": [0.35, -0.35], "V2": [0.83, -0.83], "As": [0.07, -0.07]}, "list_of_orders": [{"order": "spins opposed in all of the V2–V2 pairs at 2.66 Å, none of the V1–V1 pairs at 2.73 Å and all of the V2–V2 pairs at 4.08 Å (0.2 to 0.7 μB on V)", "energy_meV_per_magnetic_atom": -14.4}, {"order": "the ground state's order (spins opposed in all of the V2–V2 pairs at 2.66 Å, all of the V1–V1 pairs at 2.73 Å and all of the V2–V2 pairs at 4.08 Å)", "energy_meV_per_magnetic_atom": -13.6}, {"order": "spins opposed in 2/3 of the V2–V2 pairs at 2.66 Å, 1/3 of the V1–V1 pairs at 2.73 Å and none of the V2–V2 pairs at 4.08 Å (0.3 μB on V)", "energy_meV_per_magnetic_atom": -2.2}, {"order": "parallel spins (0.2 μB on only half of the V)", "energy_meV_per_magnetic_atom": 0}]}, "ground_state": {"method": "r²SCAN", "program": "dft", "energy_above_hull_meV_per_atom": 87}, "notes_on_the_results": {"notes": ["By their coarse meshes of k-points, the list's energies can be several meV off.", "Spins are opposed in all of the V2–V2 pairs at 2.68 Å and in none at 3.10 Å. The spins form alternating (001) layers, 2.0 to 9.4 Å apart. The pairs that N bridges at over 140° are V–N–V at 4.10 Å (180°), all opposed.", "This is the lowest state found from 20 collinear starts. The list's distances and energies, per magnetic atom, are from rougher runs with fewer k-points, on the structure relaxed from parallel spins. With the two compared states relaxed and with the full k-points, this state lies 21 meV per magnetic atom below parallel spins. The order that is lowest in the list ends 1.3 meV per magnetic atom above this one. The list leaves out further states, from +0.3 up. The atoms that count as magnetic here are half of the V."]}}